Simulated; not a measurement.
{"series": "A metal's adatom takes a ligand from the terrace and desorbs (the metal and its face: Ni on NiAl(110); the element that it takes: F; its other ligands, which are O atoms: 0; the atoms of that element on the cell's terrace: 1)", "what_changes": "the atoms of that element that it already has", "about": "These values are gathered from the members' own records, and the series may have further members that aren't given here. A pair of members is compared in the methods that have both. The methods disagree on it if two put it in opposite orders, each by more than any stated margin, and it's otherwise too close to tell if one is within that margin. Signs are counted likewise. A percentage is null where the mean size is within the margin. Agreement between methods doesn't show that they're right.", "quantities": [{"quantity": "the barrier to the ligand's uptake, from the lowest earlier minimum, in eV", "methods_and_checks": ["Plane-wave PAW DFT on slabs in the DFT code, with no zero-point terms. A learned potential proposed the structures, r²SCAN+rVV10 converged them, and any other method is a single point on those. This sort of step hasn't been checked against measurements. In a related check of 14 measured bonds of H, O, Cl and I atoms to metals, r²SCAN+rVV10 overbound by a mean 12% (28% in the four with a halogen), where RPBE erred by 5%. RPBE has no dispersion term, so can put a state that dispersion binds, as it does a large adsorbed molecule, far too high. The methods' agreement is therefore also counted without it. Each member's path starts from just one arrangement. So a difference of several tenths of an eV, or as much as a barrier itself, may only reflect the side from which the ligand comes, or a missed path."], "members": [{"member": "0", "note": "Its own record lists a doubt. Its path ends 0.17 eV above the lowest adsorbed product found.", "r²SCAN+rVV10": 0.07, "rev-vdW-DF2": 0.16, "RPBE": 0.13}, {"member": "1", "note": "Its own record lists a doubt. The barrier's saddle is that of a move before the uptake, with the new bond's atoms still 2.8 Å apart. Its path ends 0.30 eV above the lowest adsorbed product found.", "r²SCAN+rVV10": 0.01, "rev-vdW-DF2": 0.2, "RPBE": 0.14}], "agreement": {"margin": 0.03, "all methods but RPBE": {"on_each_member's_sign": {"agree": 1, "disagree": 0, "too_close_to_tell": 1}, "on_each_pair's_order": {"agree": 0, "disagree": 1}}, "all methods": {"on_each_member's_sign": {"agree": 1, "disagree": 0, "too_close_to_tell": 1}, "on_each_pair's_order": {"agree": 0, "disagree": 1}}, "rev-vdW-DF2 against r²SCAN+rVV10": {"on_each_member's_sign": {"agree": 1, "disagree": 0, "too_close_to_tell": 1}, "on_each_pair's_order": {"agree": 0, "disagree": 1}, "mean_difference": 0.14, "mean_absolute_difference_as_percent_of_the_mean_size": 350.0, "mean_absolute_difference_in_changes_between_members_as_percent_of_their_mean_size": 166.7}, "RPBE against r²SCAN+rVV10": {"on_each_member's_sign": {"agree": 1, "disagree": 0, "too_close_to_tell": 1}, "on_each_pair's_order": {"agree": 0, "disagree": 0, "too_close_to_tell": 1}, "mean_difference": 0.095, "mean_absolute_difference_as_percent_of_the_mean_size": 237.5, "mean_absolute_difference_in_changes_between_members_as_percent_of_their_mean_size": 116.7}}}, {"quantity": "the reaction energy of the ligand's uptake, to the lowest adsorbed product found, in eV", "methods_and_checks": ["Plane-wave PAW DFT on slabs in the DFT code, with no zero-point terms. A learned potential proposed the structures, r²SCAN+rVV10 converged them, and any other method is a single point on those. This sort of step hasn't been checked against measurements. In a related check of 14 measured bonds of H, O, Cl and I atoms to metals, r²SCAN+rVV10 overbound by a mean 12% (28% in the four with a halogen), where RPBE erred by 5%. RPBE has no dispersion term, so can put a state that dispersion binds, as it does a large adsorbed molecule, far too high. The methods' agreement is therefore also counted without it."], "members": [{"member": "0", "note": "Its own record lists a doubt.", "r²SCAN+rVV10": -0.23, "rev-vdW-DF2": -0.09, "RPBE": 0.01}, {"member": "1", "note": "Its own record lists a doubt.", "r²SCAN+rVV10": -0.4, "rev-vdW-DF2": -0.08, "RPBE": -0.07}], "agreement": {"margin": 0.03, "all methods but RPBE": {"on_each_member's_sign": {"agree": 2, "disagree": 0}, "on_each_pair's_order": {"agree": 0, "disagree": 0, "too_close_to_tell": 1}}, "all methods": {"on_each_member's_sign": {"agree": 1, "disagree": 0, "too_close_to_tell": 1}, "on_each_pair's_order": {"agree": 0, "disagree": 0, "too_close_to_tell": 1}}, "rev-vdW-DF2 against r²SCAN+rVV10": {"on_each_member's_sign": {"agree": 2, "disagree": 0}, "on_each_pair's_order": {"agree": 0, "disagree": 0, "too_close_to_tell": 1}, "mean_difference": 0.23, "mean_absolute_difference_as_percent_of_the_mean_size": 73.0, "mean_absolute_difference_in_changes_between_members_as_percent_of_their_mean_size": 105.9}, "RPBE against r²SCAN+rVV10": {"on_each_member's_sign": {"agree": 1, "disagree": 0, "too_close_to_tell": 1}, "on_each_pair's_order": {"agree": 1, "disagree": 0}, "mean_difference": 0.285, "mean_absolute_difference_as_percent_of_the_mean_size": 90.5, "mean_absolute_difference_in_changes_between_members_as_percent_of_their_mean_size": 52.9}}}, {"quantity": "the desorption energy of the lowest adsorbed product found, in eV", "methods_and_checks": ["Plane-wave PAW DFT on slabs in the DFT code, with no zero-point terms. A learned potential proposed the structures, r²SCAN+rVV10 converged them, and any other method is a single point on those. This sort of step hasn't been checked against measurements. In a related check of 14 measured bonds of H, O, Cl and I atoms to metals, r²SCAN+rVV10 overbound by a mean 12% (28% in the four with a halogen), where RPBE erred by 5%. RPBE has no dispersion term, so can put a state that dispersion binds, as it does a large adsorbed molecule, far too high. The methods' agreement is therefore also counted without it."], "members": [{"member": "0", "note": "Its own record lists a doubt.", "r²SCAN+rVV10": 4.07, "rev-vdW-DF2": 4.11, "RPBE": 3.26}, {"member": "1", "note": "Its own record lists a doubt.", "r²SCAN+rVV10": 3.72, "rev-vdW-DF2": 3.71, "RPBE": 2.78}], "agreement": {"margin": 0.03, "all methods but RPBE": {"on_each_member's_sign": {"agree": 2, "disagree": 0}, "on_each_pair's_order": {"agree": 1, "disagree": 0}}, "all methods": {"on_each_member's_sign": {"agree": 2, "disagree": 0}, "on_each_pair's_order": {"agree": 1, "disagree": 0}}, "rev-vdW-DF2 against r²SCAN+rVV10": {"on_each_member's_sign": {"agree": 2, "disagree": 0}, "on_each_pair's_order": {"agree": 1, "disagree": 0}, "mean_difference": 0.015, "mean_absolute_difference_as_percent_of_the_mean_size": 0.6, "mean_absolute_difference_in_changes_between_members_as_percent_of_their_mean_size": 14.3}, "RPBE against r²SCAN+rVV10": {"on_each_member's_sign": {"agree": 2, "disagree": 0}, "on_each_pair's_order": {"agree": 1, "disagree": 0}, "mean_difference": -0.875, "mean_absolute_difference_as_percent_of_the_mean_size": 22.5, "mean_absolute_difference_in_changes_between_members_as_percent_of_their_mean_size": 37.1}}}, {"quantity": "the reaction energy, to the product in the gas, in eV", "methods_and_checks": ["Plane-wave PAW DFT on slabs in the DFT code, with no zero-point terms. A learned potential proposed the structures, r²SCAN+rVV10 converged them, and any other method is a single point on those. This sort of step hasn't been checked against measurements. In a related check of 14 measured bonds of H, O, Cl and I atoms to metals, r²SCAN+rVV10 overbound by a mean 12% (28% in the four with a halogen), where RPBE erred by 5%. RPBE has no dispersion term, so can put a state that dispersion binds, as it does a large adsorbed molecule, far too high. The methods' agreement is therefore also counted without it."], "members": [{"member": "0", "note": "Its own record lists a doubt.", "r²SCAN+rVV10": 3.84, "rev-vdW-DF2": 4.02, "RPBE": 3.26}, {"member": "1", "note": "Its own record lists a doubt.", "r²SCAN+rVV10": 3.31, "rev-vdW-DF2": 3.64, "RPBE": 2.71}], "agreement": {"margin": 0.03, "all methods but RPBE": {"on_each_member's_sign": {"agree": 2, "disagree": 0}, "on_each_pair's_order": {"agree": 1, "disagree": 0}}, "all methods": {"on_each_member's_sign": {"agree": 2, "disagree": 0}, "on_each_pair's_order": {"agree": 1, "disagree": 0}}, "rev-vdW-DF2 against r²SCAN+rVV10": {"on_each_member's_sign": {"agree": 2, "disagree": 0}, "on_each_pair's_order": {"agree": 1, "disagree": 0}, "mean_difference": 0.255, "mean_absolute_difference_as_percent_of_the_mean_size": 7.1, "mean_absolute_difference_in_changes_between_members_as_percent_of_their_mean_size": 28.3}, "RPBE against r²SCAN+rVV10": {"on_each_member's_sign": {"agree": 2, "disagree": 0}, "on_each_pair's_order": {"agree": 1, "disagree": 0}, "mean_difference": -0.59, "mean_absolute_difference_as_percent_of_the_mean_size": 16.5, "mean_absolute_difference_in_changes_between_members_as_percent_of_their_mean_size": 3.8}}}]}